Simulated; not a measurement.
{"formula": "K2PdBr2Cl2", "space_group": "Cmmm", "property": "effective masses", "method": {"name": "r²SCAN+rVV10 without spin–orbit coupling or phonons, as the bare bands' conductivity masses, averaged over each edge's carriers at 300 K", "program": "The DFT code and BoltzTraP2 26.3.1"}, "notes": ["A carrier's mass is the harmonic mean over directions.", "The distance to the next band is the least at one k-point, among the states within 0.1 eV of the edge.", "Values are capped at 50 mₑ. A heavier mass is only rough, and the interpolation's noise can make it far too light.", "Coordinates of k are in the reciprocal axes of the conventional cell.", "The remaining notes are on the crystal's structure and ground state.", "In our tests on compounds of Rh, Ir, Pd, Pt or Au with oxygen or a halogen, the gap in r²SCAN+rVV10 was typically 30 to 50% narrower than HSE06's, which may itself be too wide."], "caution": "Some of these results are doubtful; see the notes after them.", "structure": {"cell": {"a": 9.521, "b": 10.661, "c": 4.12}, "sites": [["K", "4e", 0.25, 0.25, 0], ["Pd", "2c", 0.5, 0, 0.5], ["Br", "4h", 0.2419, 0, 0.5], ["Cl", "4j", 0, 0.2828, 0.5]], "relaxed_in": "r²SCAN+rVV10", "starting_structure": "a calculated one, made by putting other elements into a structure from the Materials Project or the Crystallography Open Database and relaxing it with the learned potential PET-OMat"}, "values": {"electron_mass_mₑ": 0.81, "electron_masses_by_direction_mₑ": {"along a": 0.47, "along b": 0.71, "along c": 6.9}, "electron_density_of_states_mass_mₑ": 1.2, "effective_density_of_conduction_states_at_300_K_per_cm3": 3.5e+19, "conduction_bottom_at": "zone-boundary point k = (0, 1, 0)", "distance_to_the_next_conduction_band_eV": 4.22, "hole_mass_mₑ": 3.7, "hole_masses_by_direction_mₑ": {"along c": 1.3, "along a": 38, "along b": "over 50"}, "hole_density_of_states_mass_mₑ": 6.0, "effective_density_of_valence_states_at_300_K_per_cm3": 3.7e+20, "valence_top_at": "zone-boundary point k = (0, 1, 0)", "distance_to_the_next_valence_band_eV": 0.25}, "ground_state": {"method": "r²SCAN+rVV10", "program": "dft", "energy_above_hull_meV_per_atom": 0, "magnetic_order": "none"}, "notes_on_the_results": {"notes": ["Holes, whose edge lies at the zone-boundary point k = (0, 1, 0): 1.32 mₑ along c, 37.5 along a and 53 along b, with a harmonic mean of 3.72. Their density-of-states mass, with all bands and valleys, is 6.04 mₑ. At the edge's own wavevector, the next band lies 0.31 eV lower. Among the states within 0.1 eV of the edge, that vertical distance falls to about 0.25 eV.", "The gap of these bands, 1.36 eV, is well under HSE06's with spin–orbit coupling, 2.47, so their edges may be other states than the real ones, or have other shapes."], "on_the_method": {"known_error": "We have no test on bands as narrow as its holes', whose masses depend strongly on the functional, and whose real carriers often hop as small polarons."}}, "run_times": {"this_property": ["r²SCAN+rVV10 single point with band energies, 2 runs (7 atoms, 48 k-points): 12 s (bands at 52 k-points) and 12 s (bands at 51 k-points) on 4 vCPUs (Intel Xeon).", "r²SCAN+rVV10 single point with band energies, 4 runs (7 atoms, 48 k-points): from 7 s (bands at 250 k-points) to 12 s (bands at 320 k-points) on 16 vCPUs (Intel Xeon), summing to 40 s.", "BoltzTraP2, band interpolation and Boltzmann transport (7 atoms, 4 bands, 593 irreducible k-points): 16 s on 4 vCPUs (Intel Xeon).", "Together these used 13 vCPU-minutes."]}}